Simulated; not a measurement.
{"material": "amorphous Si₀.₈In₀.₂O₁.₉ on 4H-SiC", "family": "amorphous insulators on GaN and silicon carbide", "design": {"channel": "4H-SiC", "host": "Si", "guest": "In", "share": 0.2, "nitrogen": 0}, "what": "one periodic stack of amorphous Si₀.₈In₀.₂O₁.₉ and 4H-SiC(0001), with two interfaces", "formula": "In8C120H24O88Si152", "method": "Quenched from the melt with the learned potential PET-MAD, and partly relaxed in r²SCAN with the channel's inner planes held. The barriers use this stack's line-up, HSE06 edges for the channel, and dielectric-dependent PBE0 edges for the vibrating glass. The channel is two mirrored halves, whose backs are capped with hydrogen and face each other across a gap.", "check_against_measurements": {"summary": "Barriers for holes were compared with 18 photoemission values from three groups, mostly of simple oxides on GaN. A change of insulator within one group's values was 0.63 eV off, against 1.03 eV for predicting no change, but among the metal oxides alone it was hardly better than predicting no change. Barriers for electrons failed the same check (1.6 eV off, no better than no change), and oxynitrides, the interface's own dipole and the other properties are unchecked.", "properties": {"barrier for holes": {"bar": "missed, with an error in a change of 0.63 eV, where 0.5 was allowed and predicting no change gives 1.03", "least_change_taken_as_resolved": "0.65 eV"}}, "failed": {"barrier for electrons": "an error in a change of 1.63 eV, against a bar of 0.50 and 1.60 for predicting no change"}}, "known_limit": "Against 12 measured cases on GaN and SiC, ten of this method's conduction edges were within about 0.8 eV, as often high as low. MgO's was about 3 eV too low, and that of an oxide of Al and Ti 1.5 eV too high. So a change in the barrier for electrons between insulators was no better than predicting none.", "caveats": ["By our own rule, a cell is partly crystallised if its cations' strongest Bragg peak is over half a perfect crystal's. Glassy ones have 0.15 to 0.4 of it, and some lie between.", "The hybrid's gaps of these glasses can miss those of real films by about 2 eV either way. Silica's is 9.9 eV against a measured 8.9 (Afanas'ev and Stesmans, 2000), and MgO's barriers on GaN are 2.3 eV for holes and 0.1 for electrons, against a measured 1.2 and 2.8 (Supardan and colleagues, 2019)."], "against_photoemission": "This very pair wasn't compared. In the check's SiO₂ on 4H-SiC, the insulator's conduction edge over the channel's valence edge is 0.13 eV above one group's measured value, and the barrier for holes is 0.88 eV above one group's measured value. This design may miss by another amount.", "quench_ps": 13.8, "partly_crystallised": false, "strongest_bragg_peak_of_the_cations": 0.205, "barriers_ev": {"electrons": 1.723, "holes": 2.231}, "r2scan_gap_at_one_k_point_ev": 1.554, "largest_force_left_ev_angstrom": 0.123, "structure_from_learned_potential": {"lattice_angstrom": [[9.228, 5.328, 0.0], [-9.228, 5.328, 0.0], [0.0, 0.0, 46.862]], "sites_fractional": [["Si", 0.9995, 0.5007, 0.5841], ["Si", 0.1624, 0.8283, 0.5851], ["Si", 0.9945, 0.9968, 0.5848], ["Si", 0.17, 0.3373, 0.5831], ["Si", 0.3266, 0.6672, 0.5848], ["Si", 0.3316, 0.167, 0.5785], ["Si", 0.493, 0.5069, 0.5858], ["Si", 0.661, 0.8323, 0.585], ["Si", 0.5075, 0.0058, 0.5877], ["Si", 0.668, 0.3283, 0.5858], ["Si", 0.8263, 0.6612, 0.586], ["Si", 0.8374, 0.1639, 0.5835], ["C", 0.1638, 0.667, 0.5697], ["C", 0.3342, 0.9997, 0.5735], ["C", 0.1639, 0.1649, 0.571], ["C", 0.3316, 0.5042, 0.57], ["C", 0.4956, 0.835, 0.5724], ["C", 0.4997, 0.3367, 0.5736], ["C", 0.6627, 0.6658, 0.572], ["C", 0.83, 0.995, 0.5703], ["C", 0.6689, 0.1653, 0.5711], ["C", 0.8299, 0.4971, 0.5718], ["C", 0.9966, 0.8307, 0.5726], ["C", 0.0014, 0.3341, 0.5711], ["Si", 0.1661, 0.6664, 0.5305], ["Si", 0.3338, 0.9992, 0.5311], ["Si", 0.1658, 0.1661, 0.5302], ["Si", 0.3333, 0.5017, 0.5305], ["Si", 0.4993, 0.8341, 0.5316], ["Si", 0.5006, 0.3348, 0.5312], ["Si", 0.6659, 0.6668, 0.5314], ["Si", 0.8321, 0.9984, 0.5307], ["Si", 0.6673, 0.1661, 0.5311], ["Si", 0.8328, 0.4994, 0.5314], ["Si", 0.9986, 0.832, 0.5316], ["Si", 0.0003, 0.334, 0.5308], ["C", 0.1667, 0.5, 0.5177], ["C", 0.3333, 0.8333, 0.5177], ["C", 0.1667, 1.0, 0.5177], ["C", 0.3333, 0.3333, 0.5177], ["C", 0.5, 0.6667, 0.5177], ["C", 0.5, 0.1667, 0.5177], ["C", 0.6667, 0.5, 0.5177], ["C", 0.8333, 0.8333, 0.5177], ["C", 0.6667, 1.0, 0.5177], ["C", 0.8333, 0.3333, 0.5177], ["C", 0.0, 0.6667, 0.5177], ["C", 0.0, 0.1667, 0.5177], ["Si", 0.1667, 0.5, 0.4773], ["Si", 0.3333, 0.8333, 0.4773], ["Si", 0.1667, 1.0, 0.4773], ["Si", 0.3333, 0.3333, 0.4773], ["Si", 0.5, 0.6667, 0.4773], ["Si", 0.5, 0.1667, 0.4773], ["Si", 0.6667, 0.5, 0.4773], ["Si", 0.8333, 0.8333, 0.4773], ["Si", 0.6667, 1.0, 0.4773], ["Si", 0.8333, 0.3333, 0.4773], ["Si", 0.0, 0.6667, 0.4773], ["Si", 0.0, 0.1667, 0.4773], ["C", 0.1667, 0.6667, 0.4639], ["C", 0.3333, 0.0, 0.4639], ["C", 0.1667, 0.1667, 0.4639], ["C", 0.3333, 0.5, 0.4639], ["C", 0.5, 0.8333, 0.4639], ["C", 0.5, 0.3333, 0.4639], ["C", 0.6667, 0.6667, 0.4639], ["C", 0.8333, 0.0, 0.4639], ["C", 0.6667, 0.1667, 0.4639], ["C", 0.8333, 0.5, 0.4639], ["C", 0.0, 0.8333, 0.4639], ["C", 0.0, 0.3333, 0.4639], ["Si", 0.1667, 0.6667, 0.4236], ["Si", 0.3333, 0.0, 0.4236], ["Si", 0.1667, 0.1667, 0.4236], ["Si", 0.3333, 0.5, 0.4236], ["Si", 0.5, 0.8333, 0.4236], ["Si", 0.5, 0.3333, 0.4236], ["Si", 0.6667, 0.6667, 0.4236], ["Si", 0.8333, 0.0, 0.4236], ["Si", 0.6667, 0.1667, 0.4236], ["Si", 0.8333, 0.5, 0.4236], ["Si", 0.0, 0.8333, 0.4236], ["Si", 0.0, 0.3333, 0.4236], ["C", 1.0, 0.5, 0.4103], ["C", 0.1667, 0.8333, 0.4103], ["C", 0.0, 0.0, 0.4103], ["C", 0.1667, 0.3333, 0.4103], ["C", 0.3333, 0.6667, 0.4103], ["C", 0.3333, 0.1667, 0.4103], ["C", 0.5, 0.5, 0.4103], ["C", 0.6667, 0.8333, 0.4103], ["C", 0.5, 1.0, 0.4103], ["C", 0.6667, 0.3333, 0.4103], ["C", 0.8333, 0.6667, 0.4103], ["C", 0.8333, 0.1667, 0.4103], ["Si", 1.0, 0.5, 0.3699], ["Si", 0.1667, 0.8333, 0.3699], ["Si", 0.0, 0.0, 0.3699], ["Si", 0.1667, 0.3333, 0.3699], ["Si", 0.3333, 0.6667, 0.3699], ["Si", 0.3333, 0.1667, 0.3699], ["Si", 0.5, 0.5, 0.3699], ["Si", 0.6667, 0.8333, 0.3699], ["Si", 0.5, 1.0, 0.3699], ["Si", 0.6667, 0.3333, 0.3699], ["Si", 0.8333, 0.6667, 0.3699], ["Si", 0.8333, 0.1667, 0.3699], ["C", 0.1667, 0.6667, 0.3564], ["C", 0.3333, 0.0, 0.3564], ["C", 0.1667, 0.1667, 0.3564], ["C", 0.3333, 0.5, 0.3564], ["C", 0.5, 0.8333, 0.3564], ["C", 0.5, 0.3333, 0.3564], ["C", 0.6667, 0.6667, 0.3564], ["C", 0.8333, 0.0, 0.3564], ["C", 0.6667, 0.1667, 0.3564], ["C", 0.8333, 0.5, 0.3564], ["C", 0.0, 0.8333, 0.3564], ["C", 0.0, 0.3333, 0.3564], ["H", 0.1667, 0.6667, 0.3336], ["H", 0.3333, 0.0, 0.3336], ["H", 0.1667, 0.1667, 0.3336], ["H", 0.3333, 0.5, 0.3336], ["H", 0.5, 0.8333, 0.3336], ["H", 0.5, 0.3333, 0.3336], ["H", 0.6667, 0.6667, 0.3336], ["H", 0.8333, 0.0, 0.3336], ["H", 0.6667, 0.1667, 0.3336], ["H", 0.8333, 0.5, 0.3336], ["H", 0.0, 0.8333, 0.3336], ["H", 0.0, 0.3333, 0.3336], ["Si", 0.0013, 0.5032, 0.9996], ["Si", 0.1619, 0.8358, 0.0004], ["Si", 0.0004, 0.0016, 0.0001], ["Si", 0.1655, 0.3384, 0.0005], ["Si", 0.3311, 0.6761, 0.9999], ["Si", 0.3332, 0.1723, 0.9999], ["Si", 0.4961, 0.5001, 0.9987], ["Si", 0.6712, 0.8398, 0.9993], ["Si", 0.5031, 0.0032, 0.0016], ["Si", 0.6643, 0.3348, 0.9997], ["Si", 0.8369, 0.6713, 0.9987], ["Si", 0.8414, 0.1747, 0.0014], ["C", 0.1656, 0.6718, 0.0137], ["C", 0.3335, 0.0035, 0.0122], ["C", 0.1659, 0.1704, 0.0133], ["C", 0.3331, 0.5069, 0.0124], ["C", 0.5022, 0.8359, 0.0134], ["C", 0.4986, 0.3369, 0.0136], ["C", 0.6661, 0.6678, 0.011], ["C", 0.8357, 0.0034, 0.0136], ["C", 0.6689, 0.1692, 0.0137], ["C", 0.8333, 0.5032, 0.0124], ["C", 0.9986, 0.836, 0.0145], ["C", 0.0044, 0.3403, 0.0145], ["Si", 0.1662, 0.6673, 0.0538], ["Si", 0.3332, 0.0008, 0.0535], ["Si", 0.1663, 0.1672, 0.0537], ["Si", 0.3332, 0.5014, 0.0534], ["Si", 0.5006, 0.8335, 0.0538], ["Si", 0.4998, 0.3342, 0.0536], ["Si", 0.6665, 0.6664, 0.0528], ["Si", 0.8338, 0.0002, 0.0538], ["Si", 0.667, 0.1671, 0.0539], ["Si", 0.8334, 0.5009, 0.0531], ["Si", 0.9995, 0.8333, 0.0541], ["Si", 0.0011, 0.3347, 0.0542], ["C", 0.1667, 0.5, 0.067], ["C", 0.3333, 0.8333, 0.067], ["C", 0.1667, 1.0, 0.067], ["C", 0.3333, 0.3333, 0.067], ["C", 0.5, 0.6667, 0.067], ["C", 0.5, 0.1667, 0.067], ["C", 0.6667, 0.5, 0.067], ["C", 0.8333, 0.8333, 0.067], ["C", 0.6667, 1.0, 0.067], ["C", 0.8333, 0.3333, 0.067], ["C", 0.0, 0.6667, 0.067], ["C", 0.0, 0.1667, 0.067], ["Si", 0.1667, 0.5, 0.1075], ["Si", 0.3333, 0.8333, 0.1075], ["Si", 0.1667, 1.0, 0.1075], ["Si", 0.3333, 0.3333, 0.1075], ["Si", 0.5, 0.6667, 0.1075], ["Si", 0.5, 0.1667, 0.1075], ["Si", 0.6667, 0.5, 0.1075], ["Si", 0.8333, 0.8333, 0.1075], ["Si", 0.6667, 1.0, 0.1075], ["Si", 0.8333, 0.3333, 0.1075], ["Si", 0.0, 0.6667, 0.1075], ["Si", 0.0, 0.1667, 0.1075], ["C", 0.1667, 0.6667, 0.1209], ["C", 0.3333, 0.0, 0.1209], ["C", 0.1667, 0.1667, 0.1209], ["C", 0.3333, 0.5, 0.1209], ["C", 0.5, 0.8333, 0.1209], ["C", 0.5, 0.3333, 0.1209], ["C", 0.6667, 0.6667, 0.1209], ["C", 0.8333, 0.0, 0.1209], ["C", 0.6667, 0.1667, 0.1209], ["C", 0.8333, 0.5, 0.1209], ["C", 0.0, 0.8333, 0.1209], ["C", 0.0, 0.3333, 0.1209], ["Si", 0.1667, 0.6667, 0.1612], ["Si", 0.3333, 0.0, 0.1612], ["Si", 0.1667, 0.1667, 0.1612], ["Si", 0.3333, 0.5, 0.1612], ["Si", 0.5, 0.8333, 0.1612], ["Si", 0.5, 0.3333, 0.1612], ["Si", 0.6667, 0.6667, 0.1612], ["Si", 0.8333, 0.0, 0.1612], ["Si", 0.6667, 0.1667, 0.1612], ["Si", 0.8333, 0.5, 0.1612], ["Si", 0.0, 0.8333, 0.1612], ["Si", 0.0, 0.3333, 0.1612], ["C", 1.0, 0.5, 0.1745], ["C", 0.1667, 0.8333, 0.1745], ["C", 0.0, 0.0, 0.1745], ["C", 0.1667, 0.3333, 0.1745], ["C", 0.3333, 0.6667, 0.1745], ["C", 0.3333, 0.1667, 0.1745], ["C", 0.5, 0.5, 0.1745], ["C", 0.6667, 0.8333, 0.1745], ["C", 0.5, 1.0, 0.1745], ["C", 0.6667, 0.3333, 0.1745], ["C", 0.8333, 0.6667, 0.1745], ["C", 0.8333, 0.1667, 0.1745], ["Si", 1.0, 0.5, 0.2149], ["Si", 0.1667, 0.8333, 0.2149], ["Si", 0.0, 0.0, 0.2149], ["Si", 0.1667, 0.3333, 0.2149], ["Si", 0.3333, 0.6667, 0.2149], ["Si", 0.3333, 0.1667, 0.2149], ["Si", 0.5, 0.5, 0.2149], ["Si", 0.6667, 0.8333, 0.2149], ["Si", 0.5, 1.0, 0.2149], ["Si", 0.6667, 0.3333, 0.2149], ["Si", 0.8333, 0.6667, 0.2149], ["Si", 0.8333, 0.1667, 0.2149], ["C", 0.1667, 0.6667, 0.2284], ["C", 0.3333, 0.0, 0.2284], ["C", 0.1667, 0.1667, 0.2284], ["C", 0.3333, 0.5, 0.2284], ["C", 0.5, 0.8333, 0.2284], ["C", 0.5, 0.3333, 0.2284], ["C", 0.6667, 0.6667, 0.2284], ["C", 0.8333, 0.0, 0.2284], ["C", 0.6667, 0.1667, 0.2284], ["C", 0.8333, 0.5, 0.2284], ["C", 0.0, 0.8333, 0.2284], ["C", 0.0, 0.3333, 0.2284], ["H", 0.1667, 0.6667, 0.2512], ["H", 0.3333, 0.0, 0.2512], ["H", 0.1667, 0.1667, 0.2512], ["H", 0.3333, 0.5, 0.2512], ["H", 0.5, 0.8333, 0.2512], ["H", 0.5, 0.3333, 0.2512], ["H", 0.6667, 0.6667, 0.2512], ["H", 0.8333, 0.0, 0.2512], ["H", 0.6667, 0.1667, 0.2512], ["H", 0.8333, 0.5, 0.2512], ["H", 0.0, 0.8333, 0.2512], ["H", 0.0, 0.3333, 0.2512], ["Si", 0.8168, 0.4665, 0.8435], ["O", 0.2072, 0.7014, 0.8079], ["O", 0.1373, 0.6542, 0.6668], ["Si", 0.7006, 0.7853, 0.8774], ["O", 0.4668, 0.5209, 0.6198], ["O", 0.0471, 0.2011, 0.6593], ["O", 0.0343, 0.3583, 0.7029], ["O", 0.5289, 0.0302, 0.6223], ["O", 0.5944, 0.0378, 0.8239], ["Si", 0.1251, 0.3021, 0.6868], ["O", 0.3285, 0.911, 0.9238], ["O", 0.244, 0.3115, 0.7935], ["Si", 0.3917, 0.454, 0.7861], ["Si", 0.3084, 0.6416, 0.8221], ["Si", 0.7702, 0.8113, 0.737], ["Si", 0.538, 0.9319, 0.8506], ["O", 0.6915, 0.408, 0.8712], ["O", 0.8073, 0.6448, 0.62], ["O", 0.5801, 0.6382, 0.8657], ["In", 0.5347, 0.4536, 0.8471], ["Si", 0.2458, 0.7962, 0.7336], ["O", 0.6469, 0.3175, 0.966], ["Si", 0.5085, 0.7844, 0.707], ["O", 0.3355, 0.3127, 0.8619], ["O", 0.6715, 0.9186, 0.8663], ["O", 0.9702, 0.5065, 0.8574], ["O", 0.4498, 0.4724, 0.7538], ["O", 0.7365, 0.1907, 0.8693], ["O", 0.1641, 0.8082, 0.6195], ["O", 0.4641, 0.4732, 0.9636], ["O", 0.4462, 0.6118, 0.7097], ["O", 0.772, 0.7863, 0.7711], ["O", 0.0166, 0.5194, 0.6186], ["Si", 0.3197, 0.3289, 0.9513], ["O", 0.003, 0.9844, 0.965], ["O", 0.1939, 0.3384, 0.617], ["O", 0.795, 0.5928, 0.8307], ["O", 0.1637, 0.5856, 0.9005], ["O", 0.644, 0.8313, 0.6191], ["Si", 0.6577, 0.8271, 0.6537], ["O", 0.7259, 0.4255, 0.7626], ["O", 0.2138, 0.5178, 0.8456], ["O", 0.0776, 0.0933, 0.8828], ["O", 0.144, 0.8402, 0.9654], ["O", 0.8661, 0.1951, 0.9676], ["O", 0.9322, 0.9227, 0.7245], ["O", 0.9743, 0.1467, 0.7523], ["Si", 0.0852, 0.6068, 0.781], ["O", 0.168, 0.6423, 0.751], ["Si", 0.7379, 0.1807, 0.8122], ["In", 0.8874, 0.1255, 0.8705], ["O", 0.4697, 0.1894, 0.7685], ["Si", 0.4034, 0.0305, 0.899], ["O", 0.5332, 0.8273, 0.6729], ["O", 0.8621, 0.6997, 0.9637], ["O", 0.3893, 0.8223, 0.7175], ["O", 0.9917, 0.6896, 0.7866], ["O", 0.3865, 0.3015, 0.6494], ["Si", 0.022, 0.667, 0.6892], ["O", 0.7184, 0.7846, 0.9118], ["O", 0.6499, 0.2093, 0.7262], ["O", 0.8103, 0.9662, 0.661], ["Si", 0.2551, 0.2159, 0.8883], ["Si", 0.6209, 0.1747, 0.6441], ["O", 0.2663, 0.4379, 0.6693], ["O", 0.3699, 0.5905, 0.7963], ["Si", 0.0052, 0.844, 0.9507], ["O", 0.2897, 0.3116, 0.9176], ["O", 0.1794, 0.3409, 0.9643], ["Si", 0.156, 0.6611, 0.6334], ["Si", 0.774, 0.6259, 0.6545], ["In", 0.8251, 0.3078, 0.7009], ["Si", 0.6815, 0.887, 0.9309], ["O", 0.6838, 0.8545, 0.9646], ["O", 0.1305, 0.7946, 0.7109], ["O", 0.1522, 0.1952, 0.7075], ["O", 0.4345, 0.7722, 0.8392], ["O", 0.1873, 0.0826, 0.7524], ["O", 0.6593, 0.866, 0.7252], ["O", 0.3229, 0.1893, 0.9649], ["Si", 0.5147, 0.3328, 0.6724], ["O", 0.5311, 0.4714, 0.8044], ["O", 0.7469, 0.3311, 0.8224], ["O", 0.0129, 0.4426, 0.7897], ["O", 0.4871, 0.3844, 0.7031], ["O", 0.7562, 0.1974, 0.6621], ["O", 0.8696, 0.8636, 0.8673], ["Si", 0.103, 0.4902, 0.8717], ["O", 0.992, 0.0088, 0.6191], ["O", 0.2933, 0.916, 0.758], ["O", 0.6637, 0.3052, 0.6197], ["O", 0.1069, 0.8593, 0.8622], ["In", 0.0374, 0.266, 0.7872], ["O", 0.6786, 0.4578, 0.6633], ["Si", 0.4036, 0.8469, 0.9445], ["O", 0.5055, 0.9915, 0.9656], ["In", 0.7537, 0.5962, 0.7846], ["O", 0.0148, 0.86, 0.9162], ["O", 0.0124, 0.5102, 0.9656], ["O", 0.5117, 0.1808, 0.6678], ["In", 0.1118, 0.8378, 0.8194], ["O", 0.8572, 0.155, 0.6173], ["O", 0.7167, 0.1805, 0.7784], ["Si", 0.3261, 0.4072, 0.6402], ["Si", 0.7081, 0.2874, 0.8906], ["O", 0.7709, 0.0522, 0.9197], ["O", 0.2522, 0.0316, 0.8041], ["O", 0.9307, 0.7189, 0.6689], ["Si", 0.9245, 0.0869, 0.64], ["O", 0.5572, 0.177, 0.9089], ["O", 0.825, 0.359, 0.9159], ["O", 0.9076, 0.5252, 0.7046], ["O", 0.2998, 0.6612, 0.6196], ["In", 0.0429, 0.4274, 0.9301], ["Si", 0.3025, 0.0614, 0.7709], ["Si", 0.061, 0.0869, 0.7341], ["O", 0.0441, 0.3273, 0.8856], ["In", 0.6992, 0.1826, 0.9449], ["O", 0.8824, 0.1703, 0.8224], ["Si", 0.5222, 0.5253, 0.7225], ["Si", 0.0252, 0.9123, 0.883], ["O", 0.6662, 0.6859, 0.662], ["Si", 0.6396, 0.2538, 0.7583], ["O", 0.3257, 0.7062, 0.965], ["O", 0.5114, 0.8283, 0.9236], ["O", 0.4402, 0.9677, 0.8715], ["O", 0.6959, 0.6424, 0.7242], ["O", 0.2976, 0.0925, 0.8941]]}, "structure_after_r2scan": {"lattice_angstrom": [[9.228, 5.328, 0.0], [-9.228, 5.328, 0.0], [0.0, 0.0, 46.862]], "sites_fractional": [["Si", 0.0006, 0.4998, 0.5841], ["Si", 0.1636, 0.8277, 0.5853], ["Si", 0.996, 0.9977, 0.585], ["Si", 0.1719, 0.3362, 0.5834], ["Si", 0.3286, 0.6662, 0.5846], ["Si", 0.3326, 0.1663, 0.5789], ["Si", 0.495, 0.5057, 0.586], ["Si", 0.6628, 0.8313, 0.5854], ["Si", 0.5089, 0.0044, 0.5874], ["Si", 0.6694, 0.3271, 0.5859], ["Si", 0.8281, 0.6605, 0.5863], ["Si", 0.8374, 0.1631, 0.5832], ["C", 0.1651, 0.6663, 0.5698], ["C", 0.3351, 0.999, 0.5736], ["C", 0.1651, 0.1642, 0.5708], ["C", 0.3331, 0.5031, 0.5701], ["C", 0.4975, 0.834, 0.5725], ["C", 0.5012, 0.3357, 0.5736], ["C", 0.6647, 0.6654, 0.5722], ["C", 0.8307, 0.9944, 0.5704], ["C", 0.6696, 0.1648, 0.5708], ["C", 0.8312, 0.4967, 0.572], ["C", 0.9978, 0.8307, 0.573], ["C", 0.0027, 0.3334, 0.5713], ["Si", 0.1661, 0.6663, 0.5306], ["Si", 0.3337, 0.9991, 0.5312], ["Si", 0.1658, 0.1659, 0.5303], ["Si", 0.3334, 0.5015, 0.5307], ["Si", 0.4998, 0.8339, 0.5318], ["Si", 0.5007, 0.3346, 0.5312], ["Si", 0.6661, 0.6666, 0.5317], ["Si", 0.8321, 0.998, 0.5309], ["Si", 0.6675, 0.1659, 0.5311], ["Si", 0.833, 0.4992, 0.5316], ["Si", 0.9987, 0.832, 0.5319], ["Si", 0.0007, 0.334, 0.5311], ["C", 0.1667, 0.5, 0.5177], ["C", 0.3333, 0.8333, 0.5177], ["C", 0.1667, 1.0, 0.5177], ["C", 0.3333, 0.3333, 0.5177], ["C", 0.5, 0.6667, 0.5177], ["C", 0.5, 0.1667, 0.5177], ["C", 0.6667, 0.5, 0.5177], ["C", 0.8333, 0.8333, 0.5177], ["C", 0.6667, 1.0, 0.5177], ["C", 0.8333, 0.3333, 0.5177], ["C", 0.0, 0.6667, 0.5177], ["C", 0.0, 0.1667, 0.5177], ["Si", 0.1667, 0.5, 0.4773], ["Si", 0.3333, 0.8333, 0.4773], ["Si", 0.1667, 1.0, 0.4773], ["Si", 0.3333, 0.3333, 0.4773], ["Si", 0.5, 0.6667, 0.4773], ["Si", 0.5, 0.1667, 0.4773], ["Si", 0.6667, 0.5, 0.4773], ["Si", 0.8333, 0.8333, 0.4773], ["Si", 0.6667, 1.0, 0.4773], ["Si", 0.8333, 0.3333, 0.4773], ["Si", 0.0, 0.6667, 0.4773], ["Si", 0.0, 0.1667, 0.4773], ["C", 0.1667, 0.6667, 0.4639], ["C", 0.3333, 0.0, 0.4639], ["C", 0.1667, 0.1667, 0.4639], ["C", 0.3333, 0.5, 0.4639], ["C", 0.5, 0.8333, 0.4639], ["C", 0.5, 0.3333, 0.4639], ["C", 0.6667, 0.6667, 0.4639], ["C", 0.8333, 0.0, 0.4639], ["C", 0.6667, 0.1667, 0.4639], ["C", 0.8333, 0.5, 0.4639], ["C", 0.0, 0.8333, 0.4639], ["C", 0.0, 0.3333, 0.4639], ["Si", 0.1667, 0.6667, 0.4236], ["Si", 0.3333, 0.0, 0.4236], ["Si", 0.1667, 0.1667, 0.4236], ["Si", 0.3333, 0.5, 0.4236], ["Si", 0.5, 0.8333, 0.4236], ["Si", 0.5, 0.3333, 0.4236], ["Si", 0.6667, 0.6667, 0.4236], ["Si", 0.8333, 0.0, 0.4236], ["Si", 0.6667, 0.1667, 0.4236], ["Si", 0.8333, 0.5, 0.4236], ["Si", 0.0, 0.8333, 0.4236], ["Si", 0.0, 0.3333, 0.4236], ["C", 1.0, 0.5, 0.4103], ["C", 0.1667, 0.8333, 0.4103], ["C", 0.0, 0.0, 0.4103], ["C", 0.1667, 0.3333, 0.4103], ["C", 0.3333, 0.6667, 0.4103], ["C", 0.3333, 0.1667, 0.4103], ["C", 0.5, 0.5, 0.4103], ["C", 0.6667, 0.8333, 0.4103], ["C", 0.5, 1.0, 0.4103], ["C", 0.6667, 0.3333, 0.4103], ["C", 0.8333, 0.6667, 0.4103], ["C", 0.8333, 0.1667, 0.4103], ["Si", 1.0, 0.5, 0.3699], ["Si", 0.1667, 0.8333, 0.3699], ["Si", 0.0, 0.0, 0.3699], ["Si", 0.1667, 0.3333, 0.3699], ["Si", 0.3333, 0.6667, 0.3699], ["Si", 0.3333, 0.1667, 0.3699], ["Si", 0.5, 0.5, 0.3699], ["Si", 0.6667, 0.8333, 0.3699], ["Si", 0.5, 1.0, 0.3699], ["Si", 0.6667, 0.3333, 0.3699], ["Si", 0.8333, 0.6667, 0.3699], ["Si", 0.8333, 0.1667, 0.3699], ["C", 0.1667, 0.6667, 0.3564], ["C", 0.3333, 0.0, 0.3564], ["C", 0.1667, 0.1667, 0.3564], ["C", 0.3333, 0.5, 0.3564], ["C", 0.5, 0.8333, 0.3564], ["C", 0.5, 0.3333, 0.3564], ["C", 0.6667, 0.6667, 0.3564], ["C", 0.8333, 0.0, 0.3564], ["C", 0.6667, 0.1667, 0.3564], ["C", 0.8333, 0.5, 0.3564], ["C", 0.0, 0.8333, 0.3564], ["C", 0.0, 0.3333, 0.3564], ["H", 0.1667, 0.6667, 0.3336], ["H", 0.3333, 0.0, 0.3336], ["H", 0.1667, 0.1667, 0.3336], ["H", 0.3333, 0.5, 0.3336], ["H", 0.5, 0.8333, 0.3336], ["H", 0.5, 0.3333, 0.3336], ["H", 0.6667, 0.6667, 0.3336], ["H", 0.8333, 0.0, 0.3336], ["H", 0.6667, 0.1667, 0.3336], ["H", 0.8333, 0.5, 0.3336], ["H", 0.0, 0.8333, 0.3336], ["H", 0.0, 0.3333, 0.3336], ["Si", 0.0014, 0.5016, 0.9996], ["Si", 0.1628, 0.8332, 0.0007], ["Si", 0.0002, 0.9981, 0.9999], ["Si", 0.1659, 0.3349, 0.0004], ["Si", 0.3298, 0.671, 0.0005], ["Si", 0.3332, 0.1689, 0.0001], ["Si", 0.4957, 0.4967, 0.9986], ["Si", 0.6699, 0.8352, 0.9999], ["Si", 0.5005, 0.997, 0.0013], ["Si", 0.6638, 0.3313, 0.9995], ["Si", 0.837, 0.6684, 0.9988], ["Si", 0.8435, 0.1735, 0.001], ["C", 0.1654, 0.6692, 0.0141], ["C", 0.3339, 0.001, 0.0124], ["C", 0.1654, 0.1671, 0.0132], ["C", 0.3329, 0.5034, 0.0125], ["C", 0.5012, 0.832, 0.0138], ["C", 0.499, 0.3343, 0.0136], ["C", 0.6659, 0.6645, 0.0113], ["C", 0.8357, 0.0013, 0.0133], ["C", 0.6683, 0.1652, 0.0131], ["C", 0.8325, 0.5, 0.0124], ["C", 0.9988, 0.8335, 0.0146], ["C", 0.0052, 0.3383, 0.0146], ["Si", 0.1659, 0.6669, 0.0539], ["Si", 0.3333, 0.0004, 0.0535], ["Si", 0.1659, 0.1666, 0.0536], ["Si", 0.3331, 0.5007, 0.0534], ["Si", 0.5003, 0.8329, 0.0539], ["Si", 0.5, 0.3338, 0.0536], ["Si", 0.6663, 0.6654, 0.0529], ["Si", 0.834, 0.0002, 0.0536], ["Si", 0.667, 0.1662, 0.0536], ["Si", 0.8331, 0.5003, 0.053], ["Si", 0.9994, 0.8329, 0.054], ["Si", 0.0014, 0.3345, 0.0541], ["C", 0.1667, 0.5, 0.067], ["C", 0.3333, 0.8333, 0.067], ["C", 0.1667, 1.0, 0.067], ["C", 0.3333, 0.3333, 0.067], ["C", 0.5, 0.6667, 0.067], ["C", 0.5, 0.1667, 0.067], ["C", 0.6667, 0.5, 0.067], ["C", 0.8333, 0.8333, 0.067], ["C", 0.6667, 1.0, 0.067], ["C", 0.8333, 0.3333, 0.067], ["C", 0.0, 0.6667, 0.067], ["C", 0.0, 0.1667, 0.067], ["Si", 0.1667, 0.5, 0.1075], ["Si", 0.3333, 0.8333, 0.1075], ["Si", 0.1667, 1.0, 0.1075], ["Si", 0.3333, 0.3333, 0.1075], ["Si", 0.5, 0.6667, 0.1075], ["Si", 0.5, 0.1667, 0.1075], ["Si", 0.6667, 0.5, 0.1075], ["Si", 0.8333, 0.8333, 0.1075], ["Si", 0.6667, 1.0, 0.1075], ["Si", 0.8333, 0.3333, 0.1075], ["Si", 0.0, 0.6667, 0.1075], ["Si", 0.0, 0.1667, 0.1075], ["C", 0.1667, 0.6667, 0.1209], ["C", 0.3333, 0.0, 0.1209], ["C", 0.1667, 0.1667, 0.1209], ["C", 0.3333, 0.5, 0.1209], ["C", 0.5, 0.8333, 0.1209], ["C", 0.5, 0.3333, 0.1209], ["C", 0.6667, 0.6667, 0.1209], ["C", 0.8333, 0.0, 0.1209], ["C", 0.6667, 0.1667, 0.1209], ["C", 0.8333, 0.5, 0.1209], ["C", 0.0, 0.8333, 0.1209], ["C", 0.0, 0.3333, 0.1209], ["Si", 0.1667, 0.6667, 0.1612], ["Si", 0.3333, 0.0, 0.1612], ["Si", 0.1667, 0.1667, 0.1612], ["Si", 0.3333, 0.5, 0.1612], ["Si", 0.5, 0.8333, 0.1612], ["Si", 0.5, 0.3333, 0.1612], ["Si", 0.6667, 0.6667, 0.1612], ["Si", 0.8333, 0.0, 0.1612], ["Si", 0.6667, 0.1667, 0.1612], ["Si", 0.8333, 0.5, 0.1612], ["Si", 0.0, 0.8333, 0.1612], ["Si", 0.0, 0.3333, 0.1612], ["C", 1.0, 0.5, 0.1745], ["C", 0.1667, 0.8333, 0.1745], ["C", 0.0, 0.0, 0.1745], ["C", 0.1667, 0.3333, 0.1745], ["C", 0.3333, 0.6667, 0.1745], ["C", 0.3333, 0.1667, 0.1745], ["C", 0.5, 0.5, 0.1745], ["C", 0.6667, 0.8333, 0.1745], ["C", 0.5, 1.0, 0.1745], ["C", 0.6667, 0.3333, 0.1745], ["C", 0.8333, 0.6667, 0.1745], ["C", 0.8333, 0.1667, 0.1745], ["Si", 1.0, 0.5, 0.2149], ["Si", 0.1667, 0.8333, 0.2149], ["Si", 0.0, 0.0, 0.2149], ["Si", 0.1667, 0.3333, 0.2149], ["Si", 0.3333, 0.6667, 0.2149], ["Si", 0.3333, 0.1667, 0.2149], ["Si", 0.5, 0.5, 0.2149], ["Si", 0.6667, 0.8333, 0.2149], ["Si", 0.5, 1.0, 0.2149], ["Si", 0.6667, 0.3333, 0.2149], ["Si", 0.8333, 0.6667, 0.2149], ["Si", 0.8333, 0.1667, 0.2149], ["C", 0.1667, 0.6667, 0.2284], ["C", 0.3333, 0.0, 0.2284], ["C", 0.1667, 0.1667, 0.2284], ["C", 0.3333, 0.5, 0.2284], ["C", 0.5, 0.8333, 0.2284], ["C", 0.5, 0.3333, 0.2284], ["C", 0.6667, 0.6667, 0.2284], ["C", 0.8333, 0.0, 0.2284], ["C", 0.6667, 0.1667, 0.2284], ["C", 0.8333, 0.5, 0.2284], ["C", 0.0, 0.8333, 0.2284], ["C", 0.0, 0.3333, 0.2284], ["H", 0.1667, 0.6667, 0.2512], ["H", 0.3333, 0.0, 0.2512], ["H", 0.1667, 0.1667, 0.2512], ["H", 0.3333, 0.5, 0.2512], ["H", 0.5, 0.8333, 0.2512], ["H", 0.5, 0.3333, 0.2512], ["H", 0.6667, 0.6667, 0.2512], ["H", 0.8333, 0.0, 0.2512], ["H", 0.6667, 0.1667, 0.2512], ["H", 0.8333, 0.5, 0.2512], ["H", 0.0, 0.8333, 0.2512], ["H", 0.0, 0.3333, 0.2512], ["Si", 0.8242, 0.4468, 0.844], ["O", 0.22, 0.6872, 0.8089], ["O", 0.1461, 0.6484, 0.6667], ["Si", 0.7129, 0.773, 0.8787], ["O", 0.4706, 0.5184, 0.6202], ["O", 0.038, 0.2129, 0.6592], ["O", 0.0491, 0.3511, 0.7067], ["O", 0.5321, 0.0266, 0.622], ["O", 0.607, 0.0226, 0.8235], ["Si", 0.1299, 0.2935, 0.6873], ["O", 0.3295, 0.8924, 0.9222], ["O", 0.2517, 0.2907, 0.7926], ["Si", 0.3992, 0.436, 0.7865], ["Si", 0.3194, 0.626, 0.8237], ["Si", 0.7785, 0.7918, 0.737], ["Si", 0.552, 0.9181, 0.8505], ["O", 0.6984, 0.385, 0.871], ["O", 0.8117, 0.6425, 0.6203], ["O", 0.5892, 0.6216, 0.8691], ["In", 0.5498, 0.4452, 0.8477], ["Si", 0.2522, 0.7788, 0.7347], ["O", 0.645, 0.3111, 0.9657], ["Si", 0.5171, 0.7714, 0.7078], ["O", 0.3475, 0.3015, 0.8616], ["O", 0.6874, 0.9065, 0.8661], ["O", 0.9786, 0.4913, 0.8579], ["O", 0.4563, 0.4585, 0.754], ["O", 0.7468, 0.171, 0.8691], ["O", 0.1668, 0.8061, 0.6197], ["O", 0.4626, 0.4675, 0.9635], ["O", 0.4542, 0.5986, 0.7097], ["O", 0.7811, 0.7673, 0.771], ["O", 0.019, 0.5185, 0.6187], ["Si", 0.3207, 0.3222, 0.9509], ["O", 0.0036, 0.9791, 0.9648], ["O", 0.1993, 0.3346, 0.6172], ["O", 0.7943, 0.5692, 0.8315], ["O", 0.1595, 0.5587, 0.9034], ["O", 0.6474, 0.8277, 0.6196], ["Si", 0.6641, 0.8234, 0.6541], ["O", 0.7361, 0.4087, 0.7624], ["O", 0.2262, 0.5101, 0.8482], ["O", 0.0855, 0.0779, 0.881], ["O", 0.1477, 0.8383, 0.9657], ["O", 0.8729, 0.2002, 0.9672], ["O", 0.9402, 0.8988, 0.7239], ["O", 0.9812, 0.1226, 0.751], ["Si", 0.0958, 0.5904, 0.7825], ["O", 0.1738, 0.625, 0.7519], ["Si", 0.7481, 0.1644, 0.811], ["In", 0.9046, 0.116, 0.8655], ["O", 0.4788, 0.1723, 0.7678], ["Si", 0.4071, 0.0132, 0.8977], ["O", 0.5394, 0.8193, 0.6739], ["O", 0.8645, 0.6956, 0.9638], ["O", 0.3985, 0.8073, 0.7195], ["O", 0.9997, 0.6694, 0.7888], ["O", 0.3923, 0.2948, 0.6485], ["Si", 0.0302, 0.6575, 0.6894], ["O", 0.7325, 0.7848, 0.913], ["O", 0.6595, 0.1943, 0.7253], ["O", 0.8153, 0.965, 0.6611], ["Si", 0.2623, 0.2035, 0.8877], ["Si", 0.6255, 0.17, 0.6439], ["O", 0.2734, 0.427, 0.6701], ["O", 0.3744, 0.5685, 0.7978], ["Si", 0.0081, 0.8389, 0.9508], ["O", 0.2905, 0.2971, 0.9172], ["O", 0.1797, 0.335, 0.9639], ["Si", 0.16, 0.6593, 0.6332], ["Si", 0.7811, 0.6211, 0.6548], ["In", 0.8382, 0.2979, 0.7011], ["Si", 0.6764, 0.8729, 0.9319], ["O", 0.6798, 0.8418, 0.9655], ["O", 0.1392, 0.7802, 0.7118], ["O", 0.1488, 0.1703, 0.7043], ["O", 0.4523, 0.7574, 0.8392], ["O", 0.202, 0.0702, 0.7493], ["O", 0.6689, 0.8491, 0.7256], ["O", 0.3226, 0.1839, 0.9652], ["Si", 0.5185, 0.3244, 0.6721], ["O", 0.5387, 0.4541, 0.8046], ["O", 0.7608, 0.3146, 0.822], ["O", 0.0274, 0.4262, 0.791], ["O", 0.4876, 0.3687, 0.7031], ["O", 0.7597, 0.192, 0.6622], ["O", 0.8786, 0.8384, 0.8676], ["Si", 0.1082, 0.4726, 0.8735], ["O", 0.9958, 0.0156, 0.6193], ["O", 0.2969, 0.8968, 0.7594], ["O", 0.6674, 0.3017, 0.6197], ["O", 0.121, 0.8452, 0.8625], ["In", 0.0479, 0.25, 0.7847], ["O", 0.6812, 0.4528, 0.6633], ["Si", 0.4002, 0.8295, 0.9441], ["O", 0.4984, 0.9775, 0.9653], ["In", 0.7617, 0.577, 0.7852], ["O", 0.0243, 0.8519, 0.9164], ["O", 0.0138, 0.5088, 0.9658], ["O", 0.5146, 0.1728, 0.6674], ["In", 0.13, 0.8274, 0.8196], ["O", 0.8526, 0.1522, 0.617], ["O", 0.7257, 0.1632, 0.7773], ["Si", 0.3317, 0.4015, 0.6402], ["Si", 0.7148, 0.2649, 0.8904], ["O", 0.7528, 0.038, 0.9224], ["O", 0.256, 0.022, 0.803], ["O", 0.9387, 0.71, 0.6691], ["Si", 0.9233, 0.0896, 0.64], ["O", 0.5605, 0.1582, 0.9079], ["O", 0.8273, 0.3398, 0.9162], ["O", 0.9146, 0.5133, 0.7038], ["O", 0.3028, 0.659, 0.6195], ["In", 0.0365, 0.4011, 0.9331], ["Si", 0.3102, 0.0478, 0.77], ["Si", 0.0681, 0.0654, 0.7321], ["O", 0.0501, 0.3068, 0.8848], ["In", 0.6922, 0.1703, 0.9459], ["O", 0.8931, 0.1524, 0.8202], ["Si", 0.5278, 0.5104, 0.7227], ["Si", 0.0365, 0.8979, 0.8828], ["O", 0.6778, 0.6856, 0.6628], ["Si", 0.6483, 0.2373, 0.7575], ["O", 0.3219, 0.6944, 0.9657], ["O", 0.5044, 0.7988, 0.9244], ["O", 0.4483, 0.9522, 0.8704], ["O", 0.7019, 0.6233, 0.7241], ["O", 0.3035, 0.0789, 0.8937]]}, "definitions": "The barrier for holes is the channel's valence edge less the insulator's, and that for electrons is the insulator's conduction edge less the channel's. By our own rule, the glass's valence edge passes over one filled level for every 20 anions, which in oxides usually puts it 0.2 to 0.7 eV under the highest, and with nitrogen can put it further. Its conduction edge passes over up to as many empty levels that are spread over fewer than ten atoms.", "run_times": ["r²SCAN and HSE06 on the channel's crystal (8 atoms): 8 s on 16 vCPUs (Intel Xeon).", "melt, quench and vibrations of the glass with PET-MAD, 6 runs (116 atoms): 4,463 to 4,695 s each on 4 vCPUs (AMD EPYC).", "r²SCAN relaxation of the glass in the DFT code, 6 runs (116 atoms): 132 to 743 s each on 16 vCPUs (AMD EPYC, Intel Xeon).", "levels of the glass in the DFT code, once with HSE06 and twice with dielectric-dependent PBE0, 6 runs (116 atoms): 223 to 407 s each on 16 vCPUs (AMD EPYC).", "melt and quench of the insulator on the channel with PET-MAD, 10 runs (296 atoms): 887 to 1,722 s each on 16 vCPUs (AMD EPYC, Intel Xeon).", "r²SCAN relaxation of the stack in the DFT code, 10 runs (392 atoms): 212 to 530 s each on 16 vCPUs (AMD EPYC, Intel Xeon)."]}